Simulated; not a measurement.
{"formula": "Li3Ni(CO3)(PO4)", "space_group": "P2_1/m", "property": "refractive index and optical absorption", "method": {"name": "r²SCAN+U by independent particles, moved to HSE06's gap, without excitons, local fields, phonons or spin–orbit coupling", "program": "dft", "known_error": "We have no test on magnets, and in our tests on 54 other crystals with direct gaps over 1.2 eV, it missed the refractive index measured below the gap by 3% on average."}, "notes": ["In a magnet one shift for all transitions is crude, and those within an ion's own shell, which colour many such crystals, are missing.", "The onsets share the error of HSE06's gap. In our tests on 44 magnetic insulators of 3d metals, HSE06 missed the measured gap, mostly an edge of absorption, by 0.7 eV on average, and was usually too wide.", "The remaining notes are on the crystal's structure and ground state.", "In our tests on oxides of divalent Mn or Ni, the gap in r²SCAN with a U was mostly too narrow, by up to 1.8 eV.", "r²SCAN+U can choose the wrong magnetic order, or give one to a crystal that really has none."], "values": {"refractive_index_at_long_wavelengths": 1.64, "electronic_permittivity": 2.68, "refractive_index_at_589_nm": 1.65, "refractive_index_at_589_nm_by_polarisation": {"along b": 1.6, "at 23° from a": 1.66, "at 17° from c": 1.7}, "birefringence_at_long_wavelengths": 0.092, "birefringence_at_589_nm": 0.097, "abbe_number": 62, "onset_of_direct_absorption_at_1_per_μm_eV": 5.95, "onset_above_band_gap_eV": 0.28, "onset_of_direct_absorption_at_10_per_μm_eV": 6.26, "direct_absorption_at_589_nm_per_μm": 0, "efficiency_of_an_ideal_solar_cell_0.5_μm_thick_by_direct_absorption_percent": 0.0}, "structure": {"cell": {"a": 4.9, "b": 6.34, "c": 8.311, "beta": 95.58}, "sites": [["Li", "2e", 0.2081, 0.25, 0.1039], ["Li", "4f", 0.2635, 0.5142, 0.7262], ["Ni", "2e", 0.7914, 0.25, 0.6682], ["C", "2e", 0.6816, 0.25, 0.9588], ["P", "2e", 0.2715, 0.25, 0.4126], ["O", "2e", 0.1639, 0.25, 0.5787], ["O", "2e", 0.4966, 0.25, 0.8365], ["O", "2e", 0.5891, 0.25, 0.4367], ["O", "2e", 0.6128, 0.25, 0.1037], ["O", "2e", 0.9329, 0.25, 0.928], ["O", "4f", 0.1666, 0.062, 0.3059]], "relaxed_in": "r²SCAN+U (U = 2.4 eV on Ni)", "starting_structure": "a calculated one from the Materials Project"}, "ground_state": {"method": "r²SCAN+U", "program": "dft", "energy_above_hull_meV_per_atom": 51, "magnetic_order": "antiferromagnetic"}, "notes_on_the_results": {"notes": ["Every transition is moved up by 1.33 eV, which makes the least direct gap 5.67 eV, as in HSE06. That is also its band gap, to within 0.02 eV.", "The transition across r²SCAN+U's least direct gap is weak: its Kane energy 2|p|²/m is 0.02 eV, as a mean over polarisations. That is summed over the 2 transitions within about 0.03 eV of the lowest. The first transition at that point whose mean Kane energy is 1 eV or more lies 2.99 eV higher.", "Some polarisation reaches 1 per μm at 5.69 eV, and at 6.29 eV all of them do, a spread of 0.60 eV. The first polarisation lies at 6° from b and the last nearly perpendicular to the bc plane, 88° apart. In between, the strongest absorption falls back to 0.08 per μm, at 5.86 eV.", "Up to 13 eV, the mean ε₂, smoothed by 0.1 eV, has peaks of 1.4 at 6.4 eV and 2.7 at 9.4 eV."]}, "run_times": {"this_property": ["HSE06 single point with band energies (52 atoms, 12 k-points, bands at 4 k-points, spin-polarised): 44 s on 16 vCPUs (AMD EPYC).", "r²SCAN+U single point with independent-particle optics (52 atoms, 90 k-points, 45-point k-mesh for the optics, 301 bands, k·p interpolation between the k-points, spin-polarised): 85 s on 16 vCPUs (AMD EPYC).", "r²SCAN+U single point with independent-particle optics (52 atoms, 90 k-points, 1 k-point for the optics, 99 empty bands, spin-polarised): 1.9 min on 16 vCPUs (Intel Xeon).", "Together these used 64 vCPU-minutes."]}}